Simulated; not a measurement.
{"formula": "TlBO2", "space_group": "P4_1", "property": "core-level shift in X-ray photoemission", "of": {"line": "Tl 4f", "reference": "thallium, in space group 194"}, "method": {"name": "r²SCAN without spin–orbit coupling, with a core electron taken out of one atom in a supercell of 64 atoms, and the valence electrons relaxed (ΔSCF). Our own script subtracts the reference crystal's result", "program": "VASP 6.6.1, with our DFT code and pydefect 0.10.1 for a charged supercell's images", "known_error": "In our tests on 16 lines of oxides with a gap, 11 shifts were 0.4 to 1.5 eV above the measured ones, by 1.1 on average, and the others, which were Ti's and those of the narrow-gap Bi₂O₂Se, were up to 0.8 below them."}, "notes": ["The hole leaves the supercell charged. The screening part includes a correction of +0.54 eV for its periodic images, with the electrons' permittivity of 3.7 to 4.0 that our DFT code gives in r²SCAN.", "Counted from the valence band's top, as the known error's measurements of such crystals are too, a shift tells as much of that top as of the atom's charge. Counted from the Fermi level, as most spectra are, the line would lie higher by up to that top's real distance from the conduction band. The top is r²SCAN's, whose error differs between kinds of state, so a small shift between two crystals with unlike tops may be the functional's.", "The sites of Tl are numbered as the structure lists them, and a value without a site is the mean over its atoms.", "A positive shift is a higher binding energy than the reference's. The initial-state part is from the level's depth in the ground state, and the screening part is positive where the hole is screened less well than in the reference. Satellites, vibrations and surfaces are left out.", "The level's depth is from the crystal's own cell, and the screening part from two runs of the supercell with the same settings, with the hole and without. There the hole's atom is a species of its own, and the others may have softer PAW files.", "The reference was calculated at its measured structure.", "The remaining notes are on the crystal's structure and ground state.", "The gap in r²SCAN is typically 20 to 30% too narrow, by our tests.", "With spin–orbit coupling a gap in r²SCAN is usually too narrow, so it needn't be nearer the real one than the gap without."], "values": {"binding_energy_from_the_valence_band_top_eV": 117.22, "binding_energy_shift_eV": -0.58, "initial_state_part_eV": -2.35, "screening_part_eV": 1.77, "binding_energy_from_the_valence_band_top_by_site_eV": {"Tl1": 117.31, "Tl2": 117.13}, "binding_energy_shift_by_site_eV": {"Tl1": -0.49, "Tl2": -0.67}, "initial_state_part_by_site_eV": {"Tl1": -2.2, "Tl2": -2.51}, "screening_part_by_site_eV": {"Tl1": 1.71, "Tl2": 1.84}, "counted_from": "the valence band's top", "reference_counted_from": "the Fermi level"}, "structure": {"cell": {"a": 7.423, "c": 9.381}, "sites": [["Tl", "4a", 0.0253, 0.2624, 0], ["Tl", "4a", 0.2664, 0.732, 0.1598], ["B", "4a", 0.1376, 0.5386, 0.7349], ["B", "4a", 0.406, 0.4532, 0.8847], ["O", "4a", 0.0411, 0.4504, 0.2134], ["O", "4a", 0.212, 0.499, 0.8666], ["O", "4a", 0.2545, 0.5736, 0.622], ["O", "4a", 0.4614, 0.5149, 0.025]], "relaxed_in": "r²SCAN", "starting_structure": "a measured one from the Crystallography Open Database"}, "ground_state": {"method": "r²SCAN", "program": "our DFT code", "energy_above_hull_meV_per_atom": 0, "magnetic_order": "none"}, "run_times": {"this_property": ["Our DFT code, r²SCAN DFPT permittivity and Born charges with their ground state (32 atoms, 3×3×3 k-mesh, further k-points of its own for the field's response): 18 s on 16 vCPUs (AMD EPYC).", "pydefect, image-charge correction: 2 s on 4 vCPUs (AMD EPYC).", "Its runs, timed or not, include those on its reference."]}}